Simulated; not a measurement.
{"material": "amorphous Si₂N₂O", "defect": "S in place of O", "method": "These results are calculated by density functional theory, in the hybrid HSE06 unless a key names another functional. The film is modelled by 6 periodic cells, with no surface, which were chosen from 32 for a low energy, a wide gap and few dangling bonds. First the learned potential PET-MAD-S 1.6 quenched 1 from the melt at about 60 K/ps, with springs to keep hot anions from pairing; learned NEP potentials quenched 5 from the melt at about 4 K/ps and a chosen density, with springs against gas molecules, and the learned PET-MAD-S 1.6 annealed those. r²SCAN then aged each by keeping whichever of over 100 local disturbances lowered it, and r²SCAN+rVV10 relaxed it to zero stress. Plain r²SCAN then relaxed its atoms once more. Each site is a random O atom of a cell. The film only relaxes about the defect, and isn't melted or annealed with it, so an impurity that was there during growth may be bonded otherwise. Our plane-wave PAW DFT code relaxed each charge at fixed volume and spin, first in r²SCAN (500 eV) from distorted starts and from the neighbouring charges' structures, and then in HSE06 (450 eV) from the best of those, at the k-point (¼, ¼, ¼), with Γ too for the band edges. Spin–orbit coupling and zero-point motion are left out. Charged cells have Kumagai and Oba's correction, and vertical levels that of Gake et al., both in our own code, with the film's dielectric constants from perturbation theory in r²SCAN, at Γ in one to three of its cells.", "known_error": "In our tests, mostly on vacancies, H and main-group guests in oxides and nitrides, a site's thermodynamic level in HSE06 moved by 0.05 eV in VASP at the same structures (root mean square), by 0.2 in a cell four times as large, and by 0.2 with 60% more starts, which moved a mean of six sites by 0.1. Most hardly moved, and a few by 1 eV or more. Those starts moved HSE06's vertical levels by 0.4 eV, and formation energies in both HSE06 and r²SCAN by 0.2, apart from two sites in Si₃N₄. Where we compared them, HSE06's gaps of such cells lay from about 1.5 eV under measured ones (SiO₂ and AlN) to about 1 over (Nb₂O₅), so whether a level near an edge is in a real film's gap isn't settled.", "check_against_measurements": "We found no measured level of an identified defect in an amorphous nitride. In HSE06, eleven vertical levels in amorphous oxides were 0.9 eV from measured absorption, photoemission and detrapping energies (root mean square), which misses our bar of 0.6, though an absorption also has the attraction that these leave out. The error in a change was 1.2 eV, against 2.1 for predicting none. HSE06's thermodynamic levels in two silicate glasses failed against redox potentials in melts: under 80% of pairs were in order, and changes were worse than predicting none. A melt compensates each charge and these cells don't, and the errors follow the defect's charge, by about 1 eV for each unit.", "definitions": "A level is the Fermi level at which two relaxed charges are equal in energy, whatever barrier lies between them. A vertical level keeps the atoms of its first charge, and has no attraction between electron and hole. Each method's edges are its own highest filled and lowest empty levels of the same cell with nothing added. They can be tail states, and they and the film's own traps can lie on the miscoordinated atoms that a fast quench leaves. U is the level at which a charge gains an electron less that at which it loses one. It is given only at sites where every carrier is on or beside the defect, so its mean needn't be the difference of the mean levels. A carrier counts as spread if under about half of it lies in a sphere of 15 atoms' volume. So small a cell can't hold a shallow, hydrogen-like state. A state with no unpaired electron is spin-restricted. Each method has its own state of each charge, which is the lowest that it found, except that one with a spread carrier has to be 0.7 eV lower to count, and one with a carrier trapped elsewhere 0.5 eV. Charges that weren't tried can be lower, as the film itself can trap further carriers. A bond is any contact within 0.45 Å of the covalent radii's sum that no third atom bridges at over 80°. Formation energies have the Fermi level at the method's own valence edge, and exchange atoms with orthorhombic S₈ and O₂ molecules. They leave out what the glass itself gained, where undoing the defect shows a gain.", "charges_tried": ["+2", "+1", "0", "−1"], "sites": 6, "levels": [{"charges": "+2/+1", "above_valence_edge_in_hse06_ev": {"mean": -0.32, "standard_deviation": 0.61, "sites": 6}, "below_conduction_edge_in_hse06_ev": {"mean": 5.0, "standard_deviation": 0.54, "sites": 6}, "above_valence_edge_by_site_in_hse06_ev": [-0.36, -0.46, -1.13, 0.66, -0.62, 0.03], "above_valence_edge_where_all_carriers_are_on_or_beside_the_defect_in_hse06_ev": {"mean": -0.41, "standard_deviation": 0.07, "sites": 2}, "above_valence_edge_in_r2scan_ev": {"mean": -1.04, "standard_deviation": 0.55, "sites": 6}, "notes_on_hse06": ["At 4 of the 6 sites it lies below the valence edge, so charge +2 is at best metastable.", "At 2 of the 6 sites a carrier lies mainly on the film's atoms beyond the defect's first neighbours at charge +1, in a trap that the film has anyway or that the defect made.", "At 1 of the 6 sites a carrier lies mainly on the film's atoms beyond the defect's first neighbours at charge +2, in a trap that the film has anyway or that the defect made.", "At 1 of the 6 sites a carrier lies mainly on the film's atoms beyond the defect's first neighbours at charge +2 and +1, in a trap that the film has anyway or that the defect made."]}, {"charges": "+1/0", "above_valence_edge_in_hse06_ev": {"mean": 0.31, "standard_deviation": 0.42, "sites": 6}, "below_conduction_edge_in_hse06_ev": {"mean": 4.38, "standard_deviation": 0.61, "sites": 6}, "above_valence_edge_by_site_in_hse06_ev": [-0.1, 0.18, 0.37, 0.01, 0.3, 1.08], "above_valence_edge_where_all_carriers_are_on_or_beside_the_defect_in_hse06_ev": {"mean": 0.03, "standard_deviation": 0.14, "sites": 3}, "above_valence_edge_in_r2scan_ev": {"mean": -0.18, "standard_deviation": 0.37, "sites": 6}, "notes_on_hse06": ["At 3 of the 6 sites a carrier lies mainly on the film's atoms beyond the defect's first neighbours at charge +1, in a trap that the film has anyway or that the defect made.", "At 1 of the 6 sites it lies below the valence edge, so charge +1 is at best metastable."]}, {"charges": "0/−1", "above_valence_edge_in_hse06_ev": {"mean": 4.0, "standard_deviation": 0.52, "sites": 6}, "below_conduction_edge_in_hse06_ev": {"mean": 0.69, "standard_deviation": 0.35, "sites": 6}, "above_valence_edge_by_site_in_hse06_ev": [4.74, 4.38, 3.48, 3.91, 4.09, 3.39], "above_valence_edge_where_all_carriers_are_on_or_beside_the_defect_in_hse06_ev": {"mean": 4.56, "standard_deviation": 0.25, "sites": 2}, "above_valence_edge_in_r2scan_ev": {"mean": 3.24, "standard_deviation": 0.51, "sites": 6}, "notes_on_hse06": ["At 4 of the 6 sites a carrier lies mainly on the film's atoms beyond the defect's first neighbours at charge −1, in a trap that the film has anyway or that the defect made.", "At 1 of the 6 sites the spin changes on the atoms beside the S, and hardly on the S itself."]}, {"charges": "+2/0", "above_valence_edge_in_hse06_ev": {"mean": 0.0, "standard_deviation": 0.36, "sites": 6}, "below_conduction_edge_in_hse06_ev": {"mean": 4.69, "standard_deviation": 0.44, "sites": 6}, "above_valence_edge_by_site_in_hse06_ev": [-0.23, -0.14, -0.38, 0.34, -0.16, 0.55], "above_valence_edge_where_all_carriers_are_on_or_beside_the_defect_in_hse06_ev": {"mean": -0.23, "standard_deviation": 0.11, "sites": 4}, "above_valence_edge_in_r2scan_ev": {"mean": -0.61, "standard_deviation": 0.31, "sites": 6}, "notes_on_hse06": ["At 4 of the 6 sites it lies below the valence edge, so charge +2 is at best metastable.", "At 2 of the 6 sites a carrier lies mainly on the film's atoms beyond the defect's first neighbours at charge +2, in a trap that the film has anyway or that the defect made."]}], "vertical_levels": [{"from_charge": "+2", "to_charge": "+1", "above_valence_edge_in_hse06_ev": {"mean": 2.22, "standard_deviation": 0.61, "sites": 3}, "below_conduction_edge_in_hse06_ev": {"mean": 2.3, "standard_deviation": 0.57, "sites": 3}, "above_valence_edge_by_site_in_hse06_ev": [null, 1.69, 2.09, null, 2.89, null], "notes_on_hse06": ["At 3 of the 6 sites there is no value, as a carrier lay away from the defect, the orbital nearest the gap wasn't the defect's, the changed state wasn't found on it, or a calculation failed. The mean leaves such sites out."]}, {"from_charge": "+1", "to_charge": "0", "above_valence_edge_in_hse06_ev": {"mean": 1.14, "standard_deviation": 0.29, "sites": 3}, "below_conduction_edge_in_hse06_ev": {"mean": 3.71, "standard_deviation": 0.55, "sites": 3}, "above_valence_edge_by_site_in_hse06_ev": [0.8, 1.29, null, 1.33, null, null], "notes_on_hse06": ["At 3 of the 6 sites there is no value, as a carrier lay away from the defect, the orbital nearest the gap wasn't the defect's, the changed state wasn't found on it, or a calculation failed. The mean leaves such sites out."]}, {"from_charge": "−1", "to_charge": "0", "above_valence_edge_in_hse06_ev": {"mean": 2.73, "standard_deviation": 0.08, "sites": 2}, "below_conduction_edge_in_hse06_ev": {"mean": 2.15, "standard_deviation": 0.28, "sites": 2}, "above_valence_edge_by_site_in_hse06_ev": [2.79, 2.67, null, null, null, null], "notes_on_hse06": ["At 4 of the 6 sites there is no value, as a carrier lay away from the defect, the orbital nearest the gap wasn't the defect's, the changed state wasn't found on it, or a calculation failed. The mean leaves such sites out."]}], "u_by_charge_in_hse06_ev": {"+1": {"mean": 0.45, "standard_deviation": 0.26, "sites": 2}, "0": {"mean": 4.52, "standard_deviation": 0.45, "sites": 2}}, "states_in_hse06": [{"charge": "+2", "sites_by_where_its_carriers_lie": {"on or beside the defect": 4, "some trapped elsewhere in the film": 2}, "sites_where_it_is_the_lowest_of_the_charges_tried_somewhere_in_the_gap": 2, "sites_by_unpaired_electrons": {"0": 6}, "sites_with_a_new_bond_between_anions": {"N–S": 3, "N–N": 2}, "the_guests_spin_and_bonds_are_of": "the 4 of these sites with no carrier elsewhere", "bonds_of_the_added_S": {"Si": {"mean_number": 1.8, "mean_length_angstrom": 2.15}, "N": {"mean_number": 0.8, "mean_length_angstrom": 1.82}}, "formation_energy_in_r2scan_ev": {"mean": 5.48, "standard_deviation": 1.16, "sites": 6}}, {"charge": "+1", "sites_by_where_its_carriers_lie": {"on or beside the defect": 3, "some trapped elsewhere in the film": 3}, "sites_where_it_is_the_lowest_of_the_charges_tried_somewhere_in_the_gap": 4, "sites_by_unpaired_electrons": {"1": 6}, "sites_by_element_with_most_spin": {"S": 3, "N": 3}, "the_guests_spin_and_bonds_are_of": "the 3 of these sites with no carrier elsewhere", "spin_on_the_added_S_where_the_state_has_unpaired_electrons": {"mean": 0.6, "standard_deviation": 0.1, "sites": 3}, "bonds_of_the_added_S": {"Si": {"mean_number": 2.0, "mean_length_angstrom": 2.16}}, "formation_energy_in_r2scan_ev": {"mean": 4.44, "standard_deviation": 0.73, "sites": 6}}, {"charge": "0", "sites_where_it_is_the_lowest_of_the_charges_tried_somewhere_in_the_gap": 6, "sites_by_unpaired_electrons": {"0": 6}, "bonds_of_the_added_S": {"Si": {"mean_number": 2.2, "mean_length_angstrom": 2.14}}, "formation_energy_in_r2scan_ev": {"mean": 4.25, "standard_deviation": 0.6, "sites": 6}}, {"charge": "−1", "sites_by_where_its_carriers_lie": {"some trapped elsewhere in the film": 4, "on or beside the defect": 2}, "sites_where_it_is_the_lowest_of_the_charges_tried_somewhere_in_the_gap": 6, "sites_by_unpaired_electrons": {"1": 6}, "sites_by_element_with_most_spin": {"Si": 6}, "the_guests_spin_and_bonds_are_of": "the 2 of these sites with no carrier elsewhere", "spin_on_the_added_S_where_the_state_has_unpaired_electrons": {"mean": 0.15, "standard_deviation": 0.18, "sites": 2}, "bonds_of_the_added_S": {"Si": {"mean_number": 2.0, "mean_length_angstrom": 2.18}}, "formation_energy_in_r2scan_ev": {"mean": 7.5, "standard_deviation": 0.8, "sites": 6}}], "film": {"cells": 6, "atoms_in_a_cell": {"N": 44, "O": 22, "Si": 44}, "atoms_of_all_its_cells_by_number_of_bonds_in_r2scan": {"N": {"2": 3, "3": 257, "4": 4}, "O": {"2": 128, "3": 4}, "Si": {"4": 259, "5": 5}}, "density_in_r2scan_rvv10_g_per_cm3": 2.84, "static_dielectric_constant_in_r2scan": 6.31, "electronic_dielectric_constant_in_r2scan": 3.33, "gap_in_hse06_ev": 4.68, "gap_in_r2scan_ev": 3.73, "cells_found_to_trap_one_hole_stably_with_nothing_added_in_hse06": "6 of 6", "level_of_that_hole_above_valence_edge_in_hse06_ev": {"mean": 0.44, "standard_deviation": 0.3, "sites": 6}, "cells_found_to_trap_one_electron_stably_with_nothing_added_in_hse06": "6 of 6", "level_of_that_electron_above_valence_edge_in_hse06_ev": {"mean": 3.75, "standard_deviation": 0.5, "sites": 6}}, "run_times": ["a batch of r²SCAN relaxations in our DFT code, 89 runs (110 atoms): 11 to 776 s each on 16 vCPUs (AMD EPYC).", "a batch of r²SCAN single points in our DFT code, 6 runs (110 atoms): 8 to 13 s each on 16 vCPUs (AMD EPYC).", "a batch of HSE06 relaxations in our DFT code, 38 runs (2 to 110 atoms): 22 to 927 s each on 16 vCPUs (AMD EPYC, Intel Xeon).", "a batch of HSE06 single points in our DFT code, 11 runs (110 atoms): 23 to 239 s each on 16 vCPUs (AMD EPYC)."]}